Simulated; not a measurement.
{"formula": "Hg2ZnTe3", "space_group": "Cc", "property": "self-trapping of a carrier as a small polaron", "of": {"carrier": "hole"}, "method": {"name": "r²SCAN+rVV10 supercell at one k-point, searched from several distortions in PBEsol, with the carrier's self-interaction avoided by taking its energy from an orbital of the distorted, neutral cell and its forces from a run with a twentieth of it", "program": "VASP 6.6.1, with our DFT code for the permittivities", "known_error": "In 34 cases in oxides and halides, of which only three were free holes, it agreed with measurement on whether a carrier traps itself."}, "notes": ["Only a few of the crystal's bonds and sites were distorted, so a trap elsewhere isn't ruled out.", "The values leave out spin–orbit coupling.", "The remaining notes are on the crystal's structure and ground state.", "With spin–orbit coupling a gap in r²SCAN+rVV10 is usually too narrow, so it needn't be nearer the real one than the gap without."], "caution": "Some of these results are doubtful; see the notes after them.", "structure": {"cell": {"a": 7.79, "b": 13.539, "c": 7.785, "beta": 109.25}, "sites": [["Hg", "4a", 0, 0.0847, 0], ["Hg", "4a", 0.0037, 0.2551, 0.4996], ["Zn", "4a", 0.0009, 0.42, 0.9984], ["Te", "4a", 0.1163, 0.4261, 0.3588], ["Te", "4a", 0.1212, 0.2603, 0.8824], ["Te", "4a", 0.1428, 0.0846, 0.3833]], "relaxed_in": "r²SCAN+rVV10", "starting_structure": "a calculated one from the Alexandria database"}, "values": {"trapping_energy_eV": 0.0}, "ground_state": {"method": "r²SCAN+rVV10", "program": "our DFT code", "energy_above_hull_meV_per_atom": 5, "magnetic_order": "none"}, "notes_on_the_results": {"notes": ["The supercell has 48 atoms, and its images lie 11.9 Å apart. In that cell, at one mean-value k-point, away from Γ, VASP relaxed five starting distortions with PBEsol, in which none bound the hole, and then the likeliest of them with r²SCAN+rVV10. In r²SCAN+rVV10, at that k-point, the undistorted cell's highest filled orbital is 76% on Te, 18% on Hg and 6% on Zn, counting only what lies within spheres about the atoms.", "No self-trapped hole was found. From the likeliest starting structure it spread too far to count as localised in both functionals, even when the forces that it exerts on the atoms were artificially increased. So the trapping energy is given as 0. A large polaron, wider than the cell, isn't ruled out.", "A starting distortion around a single atom was calculated for Te, and for no other element. The valence-band top is mixed with Hg's 5d levels, which r²SCAN+rVV10 puts too high. That favours a free hole, so a hole that would trap itself may have been missed.", "The remaining notes are on the crystal's structure and ground state.", "In r²SCAN+rVV10, a gap as narrow as this crystal's is often half the real one, or less."]}, "run_times": {"this_property": ["Our DFT code, r²SCAN single point, 2 runs (12 atoms): 32 s (3×3×3 k-mesh) and 72 s (108 k-points) on 4 vCPUs (Intel Xeon).", "Our DFT code, r²SCAN single point with band energies, 3 runs (12 atoms, 4×4×4 k-mesh): from 23 s (bands at 5 k-points) to 75 s (bands at 94 k-points) on 4 vCPUs, summing to 2.3 min.", "Our DFT code, r²SCAN DFPT permittivity and Born charges with their ground state (12 atoms, 3×3×3 k-mesh): 14 min on 4 vCPUs (AMD EPYC 9R45).", "Our DFT code, r²SCAN DFPT Γ-point phonons with their ground state (12 atoms, 3×3×3 k-mesh): 3.7 min on one H100 GPU."]}}